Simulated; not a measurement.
{"material": "amorphous Ni₅₉Al₂₂Nb₁₂W₇", "nominal_atomic_percent": {"Al": 22.0, "Nb": 12.0, "Ni": 59.0, "W": 7.0}, "how_its_cells_were_made": "The learned potential PET-MAD-S 1.6 cooled 6 melts of about 100 atoms (starting temperature 2000 to 2300 K) at 22 to 25 K/ps, with its pressure corrected to DFT's, to 45% of their starting temperature, and then to 300 K in a few ps. VASP, in r²SCAN at one k-point, without spin, then relaxed each glass's atoms and volume at 0 K. So fast a quench leaves more disorder than a real glass has, and the composition may really crystallise or unmix.", "cell": "Number 1 of 6. One cell's values scatter about the glass's.", "atoms_in_the_cell": {"Al": 22, "Nb": 12, "Ni": 59, "W": 7}, "structure": {"method": "A learned potential's quench, relaxed in r²SCAN by VASP.", "cubic_cell_side_angstrom": 10.772, "positions_angstrom": {"Al": [[0.1, 6.4, 3.54], [7.86, 1.22, 5.69], [3.47, 4.47, 0.56], [8.77, 0.97, 0.77], [6.48, 8.3, 4.13], [1.19, 8.18, 0.11], [7.73, 9.29, 9.66], [6.25, 0.71, 9.93], [5.49, 7.06, 7.75], [10.12, 0.75, 7.18], [9.72, 3.67, 3.8], [3.94, 7.34, 3.66], [9.03, 5.06, 7.7], [1.17, 0.13, 4.63], [6.81, 4.72, 6.11], [6.1, 1.63, 3.59], [0.75, 0.42, 0.59], [0.28, 4.35, 9.72], [7.7, 9.11, 1.66], [3.13, 8.82, 7.29], [10.02, 7.0, 9.35], [3.65, 2.47, 6.76]], "Nb": [[1.93, 9.06, 2.58], [6.39, 5.22, 0.5], [4.34, 1.44, 1.07], [0.88, 4.18, 1.85], [1.83, 7.0, 5.71], [4.78, 9.95, 2.78], [7.35, 9.39, 6.78], [8.42, 5.91, 2.38], [3.52, 0.79, 9.02], [3.92, 7.47, 0.82], [4.57, 4.06, 4.46], [9.87, 10.33, 2.91]], "Ni": [[0.21, 5.0, 5.45], [1.0, 1.89, 9.05], [2.89, 9.31, 4.88], [1.73, 1.0, 6.84], [9.43, 9.95, 5.53], [10.16, 1.57, 4.91], [7.58, 10.32, 3.81], [4.55, 5.42, 2.34], [7.2, 7.07, 5.98], [10.28, 2.63, 0.22], [4.4, 6.23, 5.71], [5.84, 3.28, 1.82], [5.37, 9.51, 8.49], [8.93, 3.35, 6.08], [4.81, 4.49, 7.37], [6.33, 5.95, 3.94], [9.69, 9.23, 8.16], [8.45, 1.68, 3.1], [2.11, 2.56, 0.29], [0.85, 9.42, 6.57], [8.73, 5.61, 4.92], [8.78, 4.87, 10.27], [8.79, 7.98, 4.1], [0.11, 1.89, 2.54], [7.11, 3.0, 7.86], [8.24, 7.22, 0.23], [5.5, 9.56, 0.33], [6.67, 0.66, 1.57], [4.48, 5.69, 9.61], [6.75, 5.19, 8.82], [5.77, 1.02, 7.6], [7.95, 7.3, 8.29], [0.32, 8.63, 4.38], [1.96, 6.51, 1.84], [9.88, 0.56, 9.55], [5.78, 10.74, 5.29], [7.97, 0.6, 8.27], [6.04, 7.5, 10.03], [9.36, 2.76, 8.64], [1.18, 7.83, 8.33], [10.21, 8.06, 2.02], [7.28, 3.72, 3.91], [8.47, 3.57, 1.64], [3.24, 3.17, 2.56], [2.36, 5.25, 3.86], [0.73, 5.59, 7.72], [6.08, 7.41, 1.93], [3.4, 8.37, 9.49], [5.86, 2.51, 5.8], [2.57, 4.59, 6.23], [2.25, 0.8, 2.4], [7.43, 2.76, 10.37], [3.93, 0.02, 6.61], [2.98, 10.06, 0.42], [3.13, 6.39, 7.81], [4.99, 8.56, 5.88], [1.98, 6.07, 10.03], [10.55, 6.08, 0.74], [9.82, 9.4, 0.12]], "W": [[1.62, 2.85, 4.55], [1.23, 10.17, 8.91], [9.86, 7.42, 6.37], [0.56, 3.19, 7.05], [2.7, 3.97, 8.73], [5.05, 3.06, 9.46], [3.62, 1.17, 4.42]]}}, "density": {"method": "The volume that VASP's r²SCAN gave after the learned potential's quench.", "known_error": "Against 31 measured amorphous metals it was 3% high on average, and its root-mean-square error in a change was 9%.", "g_per_cm3": 8.58}, "resistivity": {"method": "Calculated by the Kubo–Greenwood formula, in r²SCAN without spin, by our plane-wave PAW DFT code, at 500 eV on a shifted 3×3×3 mesh. The formula's delta function is broadened to a half-width of 0.1 eV at 1/e of its height. The conductivity is averaged over the axes. The structure is VASP's relaxed one, with no thermal motion, so the temperature enters only by the Fermi function. Spin–orbit coupling, localisation beyond the cell, and a real sample's impurities, voids and surfaces are left out.", "known_error": "It narrowly missed our bar on 93 measured amorphous metals with under 40% of Mn, Fe and Co. It was about 10% low on average, and the root-mean-square error of the logarithm was 26% (32% among films), against 53% for one constant. By a split made afterwards, the 71 that are based on transition metals give 21% against 28%, with 83% of clearly different pairs in the right order, where our bar is 85%. All ten that measure over 300 µΩ cm came out at 0.4 to 0.7 of that. Only one of the 93 held nitrogen, and none was a boride or phosphide of an early transition metal.", "at_300_k_microohm_cm": 164.0, "at_other_broadenings_microohm_cm": {"0.05 eV": 165.0, "0.2 eV": 158.0, "0.4 eV": 153.0}, "notes_on_the_results": {"cautions": ["Among the checked alloys that were calculated at 100 to 200 µΩ cm, one constant did as well as this method (22%), so a small difference from another such alloy may not be real."]}}, "density_of_states": {"method": "Our sums over the same levels, in r²SCAN without spin, by our plane-wave PAW DFT code, each broadened by exp(−x²/s²) with s = 0.15 eV, and counting both spins.", "known_error": "It wasn't checked against measurements. A measured Sommerfeld coefficient is larger than the bare one, by the electrons' coupling to vibrations and spins.", "at_the_fermi_level_per_ev_and_atom": 0.69}, "run_times": ["r²SCAN ground state and Kubo–Greenwood sums in our DFT code (100 atoms): 188 s on 16 vCPUs (AMD EPYC)."]}